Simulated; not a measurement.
{"formula": "Na3UI2Cl6", "space_group": "C2/m", "property": "effective masses", "method": {"name": "r²SCAN+U without spin–orbit coupling or phonons, as the bare bands' conductivity masses, averaged over each edge's carriers at 300 K", "program": "The DFT code and BoltzTraP2 26.3.1"}, "notes": ["A carrier's mass is the harmonic mean over directions.", "The distance to the next band is the least at one k-point, among the states within 0.1 eV of the edge.", "A density-of-states mass is that of one band with both spins which would hold as many carriers.", "The moments are held in their order, which a real crystal may have lost at 300 K. Another order, even of nearly the same energy, can halve or double a heavy mass.", "Values are capped at 50 mₑ. A heavier mass is only rough, and the interpolation's noise can make it far too light.", "These masses can depend strongly on the U, and with the same U two codes differed by a quarter in one of our tests. Real carriers in such a crystal may hop as small polarons, which are left out.", "In reality an actinide's 5f bands are much changed by spin–orbit coupling and by correlation, which are left out, so the figures for any edge that is made of them are only a rough guide.", "Coordinates of k are in the reciprocal axes of the conventional cell.", "The remaining notes are on the crystal's structure and ground state.", "The ground state's moments on uranium are the spins alone, without the orbital moments that spin–orbit coupling brings. The real moments on uranium, and their order, may be quite different, or they may vanish.", "The ground state's two gaps alone don't show whether spin–orbit coupling has inverted the bands.", "In our tests on UO₂, CeO₂ and CeF₃, the gap in r²SCAN+U was about 1 to 3 eV too narrow (against the measured gaps in Chen and Kaltsoyannis, J. Phys. Chem. C 126, 11426, 2022; Lukens et al., Chemical Science, 2023; and Itoh et al., Journal of Luminescence, 2009).", "With spin–orbit coupling a gap in r²SCAN+U is usually too narrow, unless the bands are inverted, so it needn't be nearer the real one than the gap without.", "r²SCAN+U can choose the wrong magnetic order, or give one to a crystal that really has none."], "caution": "Some of these results are doubtful; see the notes after them.", "structure": {"cell": {"a": 15.099, "b": 8.409, "c": 6.08, "beta": 88.89}, "sites": [["Na", "2a", 0, 0, 0], ["Na", "4f", 0.25, 0.25, 0.5], ["U", "2d", 0, 0.5, 0.5], ["I", "4i", 0.1806, 0, 0.1942], ["Cl", "4i", 0.3582, 0, 0.7317], ["Cl", "8j", 0.0688, 0.2843, 0.7365]], "relaxed_in": "r²SCAN+U (U = 1 eV on uranium)", "starting_structure": "a calculated one from the Alexandria database"}, "values": {"electron_mass_mₑ": 41, "electron_masses_by_direction_mₑ": {"at 14° from [10−1]": 26, "along b": "over 50", "at 32° from [101]": "over 50"}, "electron_density_of_states_mass_mₑ": 11, "effective_density_of_conduction_states_at_300_K_per_cm3": 8.6e+20, "conduction_bottom_at": "zone-boundary point k = (1, 0, 0)", "distance_to_the_next_conduction_band_of_its_spin_eV": 0.0, "distance_to_the_conduction_bottom_of_the_other_spin_eV": 0.51, "hole_mass_mₑ": 18, "hole_masses_by_direction_mₑ": {"at 13° from the normal to the bc plane": 11, "along b": 20, "at 13° from c": 40}, "hole_density_of_states_mass_mₑ": 12, "effective_density_of_valence_states_at_300_K_per_cm3": 1.1e+21, "valence_top_at": "Γ", "distance_to_the_next_valence_band_of_its_spin_eV": 0.0, "distance_to_the_valence_top_of_the_other_spin_eV": 0.01}, "ground_state": {"method": "r²SCAN+U", "program": "dft", "energy_above_hull_meV_per_atom": 85, "magnetic_order": "ferromagnetic", "kind_of_order_is_decided_in_this_method": false}, "notes_on_the_results": {"notes": ["Electrons, whose edge lies at the zone-boundary point k = (1, 0, 0): 25.5 mₑ at 14° from [10−1], 54 along b and 68 at 32° from [101], with a harmonic mean of 41.5. Their density-of-states mass, that of one band with both spins which would hold as many carriers as all their valleys do, is 10.6 mₑ. At the edge's own wavevector, the next band of its spin lies 0.10 eV higher. Among the states within 0.1 eV of the edge, that vertical distance falls to zero. The other spin's edge lies about 0.51 eV higher.", "The gap of these bands, 0.90 eV, is well under HSE06's, 1.71, so their edges may be other states than the real ones, or have other shapes.", "The remaining notes are on the crystal's structure and ground state.", "The magnetic order is undecided, since the lowest states are too close to rank with confidence."], "on_the_method": {"known_error": "We have no test on magnets or on bands as narrow as its electrons' and holes', whose masses depend strongly on the functional and the U, and whose real carriers often hop as small polarons."}}, "run_times": {"this_property": ["r²SCAN+U single point with band energies, 4 runs (12 atoms, 120 k-points, spin-polarised): from 49 s (bands at 48 k-points) to 2.4 min (bands at 320 k-points) on 16 vCPUs (Intel Xeon), summing to 7.3 min.", "BoltzTraP2, band interpolation and Boltzmann transport (12 atoms, 15 bands, 292 irreducible k-points): 5 s on 4 vCPUs (AMD EPYC).", "Together these used 2.0 vCPU-hours."]}}